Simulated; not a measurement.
{"formula": "Cs2CaU2O7", "space_group": "I4/mmm", "property": "band gap", "method": {"name": "HSE06, without phonons or spin–orbit coupling", "program": "dft", "known_error": "We have no test on such magnets, and in our tests on four magnetic dioxides of actinides HSE06 missed the measured gap by 0.3 eV on average."}, "notes": ["Whether the gap is direct is judged in the zone of the magnetic cell, which is twice as large as the crystal's primitive cell and folds its bands.", "Spin–orbit coupling, which is left out, splits a partly filled f shell, and may change this gap markedly.", "The remaining notes are on the crystal's structure and ground state.", "The ground state's moments on uranium are the spins alone, without the orbital moments that spin–orbit coupling brings. The real moments on uranium, and their order, may be quite different, or they may vanish.", "r²SCAN+U can choose the wrong magnetic order, or give one to a crystal that really has none."], "values": {"band_gap_eV": 3.75, "gap_type": "indirect, but nearly direct", "least_direct_gap_eV": 3.77, "band_gap_with_spin_orbit_eV": null, "sizes_of_the_largest_moments_within_atomic_spheres_μB": {"U": 0.83}}, "structure": {"cell": {"a": 4.35, "c": 23.603}, "sites": [["Cs", "4e", 0, 0, 0.193], ["Ca", "2a", 0, 0, 0], ["U", "4e", 0, 0, 0.4109], ["O", "2b", 0, 0, 0.5], ["O", "4e", 0, 0, 0.326], ["O", "8g", 0, 0.5, 0.0757]], "relaxed_in": "r²SCAN+U (U = 1 eV on uranium)", "starting_structure": "a calculated one from the Alexandria database"}, "ground_state": {"method": "r²SCAN+U", "program": "dft", "energy_above_hull_meV_per_atom": 44, "band_gap_eV": 2.43, "band_gap_with_spin_orbit_eV": 2.03, "magnetic_order": "antiferromagnetic"}, "notes_on_the_results": {"notes": ["HSE06 with spin–orbit coupling isn't set up here for magnets. The change that the coupling makes in r²SCAN+U would leave a gap of 3.34 eV, but what it does to this partly filled shell there needn't hold in HSE06."]}, "run_times": {"this_property": ["HSE06 single point with band energies, 2 runs (24 atoms, 20 k-points, bands at 4 k-points, spin-polarised): 7.3 to 12 min each on 16 vCPUs (Intel Xeon).", "PBEsol+U single point, 2 runs (24 atoms, 9 k-points, spin-polarised): 47 to 53 s each on 4 vCPUs (Intel Xeon).", "PBEsol+U search for the lowest filling of the orbitals (24 atoms, 9 k-points, spin-polarised, light settings): 45 s on 4 vCPUs (Intel Xeon).", "Together these used 5.3 vCPU-hours."]}}